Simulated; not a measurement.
{"formula": "BaSrZnO3", "space_group": "Cmcm", "property": "effective masses", "method": {"name": "r²SCAN without spin–orbit coupling or phonons, as the bare bands' conductivity masses, averaged over each edge's carriers at 300 K", "program": "The DFT code and BoltzTraP2 26.3.1", "known_error": "In our tests against HSE06 with spin–orbit coupling, r²SCAN's mean masses were 8% off for the electrons of 12 semiconductors and 13% off for the holes of nine, which were mostly too light."}, "notes": ["A carrier's mass is the harmonic mean over directions.", "The distance to the next band is the least at one k-point, among the states within 0.1 eV of the edge.", "The remaining notes are on the crystal's structure and ground state.", "The gap in r²SCAN is typically 20 to 30% too narrow, by our tests."], "values": {"electron_mass_mₑ": 0.43, "electron_masses_by_direction_mₑ": {"along a": 0.37, "along c": 0.39, "along b": 0.55}, "electron_density_of_states_mass_mₑ": 0.42, "effective_density_of_conduction_states_at_300_K_per_cm3": 6.8e+18, "conduction_bottom_at": "Γ", "distance_to_the_next_conduction_band_eV": 1.12, "hole_mass_mₑ": 2.9, "hole_masses_by_direction_mₑ": {"along c": 1.9, "along a": 2.7, "along b": 6.5}, "hole_density_of_states_mass_mₑ": 4.1, "effective_density_of_valence_states_at_300_K_per_cm3": 2.1e+20, "valence_top_at": "Γ", "distance_to_the_next_valence_band_eV": 0.0}, "structure": {"cell": {"a": 3.561, "b": 11.847, "c": 10.128}, "sites": [["Ba", "4c", 0, 0.242, 0.25], ["Sr", "4a", 0, 0, 0], ["Zn", "4c", 0, 0.517, 0.25], ["O", "4c", 0, 0.9285, 0.25], ["O", "8f", 0, 0.3805, 0.6009]], "relaxed_in": "r²SCAN", "starting_structure": "a calculated one from the Alexandria database"}, "ground_state": {"method": "r²SCAN", "program": "dft", "energy_above_hull_meV_per_atom": 88, "magnetic_order": "none"}, "run_times": {"this_property": ["r²SCAN single point with band energies, 3 runs (12 atoms, 81 k-points): from 11 s (bands at 1 k-point) to 16 s (bands at 36 k-points) on 4 vCPUs (AMD EPYC), summing to 43 s.", "r²SCAN single point with band energies, 4 runs (12 atoms, 81 k-points): from 11 s (bands at 254 k-points) to 16 s (bands at 320 k-points) on 16 vCPUs (AMD EPYC), summing to 51 s.", "BoltzTraP2, band interpolation and Boltzmann transport (12 atoms, 7 bands, 604 irreducible k-points): 38 s on 4 vCPUs (AMD EPYC).", "Together these used 19 vCPU-minutes."]}}